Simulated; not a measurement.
{"step": "Mo(CH3)Cl* → MoCl* + CH3*", "face": "Mo(110)", "about": "Part of a network of reactions for the thermal atomic layer deposition of Mo on itself. The slab was cut from the crystal at rev-vdW-DF2's lattice (a = 3.149 Å), and is 6.7 Å thick, with its lowest 50% of atoms held. In rev-vdW-DF2's tests of this slab with Cl, CO and an adatom, a finer k-mesh than the energies' moved an energy of adsorption by up to 0.03 eV (1.5%), a wider cell (where the site was the same) by 0.02 eV (0.8%), and more held layers by 0.02 eV (0.9%), where the percentages are of those energies' mean size. ", "method": "Plane-wave PAW DFT in our DFT code. rev-vdW-DF2 made the structures and vibrations, from starts that learned potentials proposed, and r²SCAN+rVV10, optB88-vdW and RPBE are single points on those structures. optB88-vdW is close kin to rev-vdW-DF2, so their agreement shows little, and RPBE has no dispersion, so it binds large fragments too weakly. A star marks what is adsorbed. Each fragment is alone in its cell on a clean face, where a film that grows is crowded and rough. Energies are electronic, with no zero-point energy unless they say so. The slab is Mo64, with its lowest 32 atoms held, in a cell of 1.12 nm² by 22.5 Å, with a dipole correction. Its k-mesh is 2×2 shifted for structures and 3×3 for energies, which are extrapolated from a Gaussian smearing of 0.2 eV. Each energy had a search for lower electronic states. rev-vdW-DF2's also tested for a magnet, and the other methods have spin only where it found one. Wavenumbers are with the slab held still, so by the reduced mass the stretch of a bond to one of its atoms is too low, by up to about half where that atom is much the lighter. Reactants and products are each at their lowest found, and apart, from runs that aren't among those timed here. Atoms count as bonded within 1.22 times the sum of their covalent radii plus 0.1 Å, and hollows of different stacking aren't told apart.", "search": "The learned potential PET-MAD began 18 scans and 40 guesses with the bonds half made, and refined the lowest, which it also tried at 24 other places. Another learned potential climbed from 32 copies of the lowest tops. DFT tried 4 of the lowest paths, and a lower one may exist. Moves between sites and conformers are taken to be faster than the step. One calculator jumped between all these structures, which is the likely cause of any warning on its trajectory's energy.", "known_errors": ["Against 15 barriers of small molecules on Ru, Rh, Ir and NiAl, derived from measurements (three are those of functionals that match molecular beams, one of them RPBE), the mean absolute error was 0.41 eV (46% of the mean size) in rev-vdW-DF2, 0.50 (55%) in r²SCAN+rVV10, 0.35 (39%) in optB88-vdW and 0.16 (18%) in RPBE. On average rev-vdW-DF2 put the 7 from the gas 0.56 eV (77%) too low, the 5 splittings on the surface 0.29 eV (31%) too low and the 3 recombinations 0.28 eV (22%) too high. In rev-vdW-DF2, 29 differences between them of over 0.2 eV (0.87 on average) were 58% off, and 86% had the right sign. So rev-vdW-DF2 missed our pass mark (0.2 eV and 25%, with differences under 50% off and 85% right in sign). RPBE met it. Trends between faces are barely tested. No measured case had a halogen, a precursor or a large ligand, or was on Mo or a silicide.", "In all 26 whole reactions that were checked against tabulated enthalpies (of metal halides, carbonyls and RuO₄), all four methods put the way from the gaseous precursor to the film too far uphill, by a mean 1.6 to 1.9 eV a molecule (47% to 57% of the mean size). Their spread doesn't show this error, and how it's shared among the steps is unknown.", "A random 162 steps were searched again on PET-MAD alone, about three times as hard and from another seed. In rev-vdW-DF2 its top was over 0.1 eV lower (about 14% of a typical barrier) in 24, and that much higher in 11. Only 10 of the lower ones were converged saddles that lead to the products, and those were at most 0.5 eV lower.", "As a test of the program alone, VASP made r²SCAN+rVV10 single points on the same structures for 1099 steps of smaller fragments without spin. Its barriers differed from our DFT code's by a mean 0.004 eV (0.6% of their mean size), and by at most 0.03."], "outcome": "The top is a saddle that was converged on DFT's forces, with a negative curvature along its mode. DFT relaxations from its two sides gave the structures before and after it. Those could stop at 0.05 eV/Å, so either may be a shelf and no true minimum.", "top_above_the_reactants_eV": {"rev-vdW-DF2": 0.81, "r²SCAN+rVV10": 0.77, "optB88-vdW": 0.84, "RPBE": 1.01, "range": "0.24 eV, 28% of their mean size (0.07 eV without RPBE)"}, "reaction_energy_eV": {"rev-vdW-DF2": 0.09, "r²SCAN+rVV10": 0.06, "optB88-vdW": 0.12, "RPBE": 0.17, "range": "0.11 eV, 100% of their mean size (0.06 eV without RPBE)", "signs": "agree"}, "rates": {"about": "By transition-state theory, at kT/h over the highest in free energy of the top and the two sides, with no tunnelling, diffusion or count of equivalent paths. Where two fragments meet, a constant is per site, and is to be multiplied by both coverages. The adsorbate's atoms vibrate harmonically on a rigid slab, with imaginary modes and those under 50 cm⁻¹ raised to that, which understates the entropy of what is loosely bound.", "°C": [200, 300, 400], "forward": {"rev-vdW-DF2_zero_point_change_to_the_top_eV": -0.03, "rev-vdW-DF2_prefactor_over_the_top_at_300_°C_per_s": "2.4e+12", "log10_rate_constant_per_s": {"rev-vdW-DF2": [4.1, 5.6, 6.6], "r²SCAN+rVV10": [4.4, 5.8, 6.8], "optB88-vdW": [3.7, 5.2, 6.3], "RPBE": [1.9, 3.8, 5.1], "range": [2.5, 2.0, 1.7], "range_without_RPBE": [0.7, 0.6, 0.5]}}, "backward": {"rev-vdW-DF2_zero_point_change_to_the_top_eV": -0.02, "rev-vdW-DF2_prefactor_over_the_top_at_300_°C_per_s": "3.1e+12", "log10_rate_constant_per_s": {"rev-vdW-DF2": [5.0, 6.3, 7.2], "r²SCAN+rVV10": [5.1, 6.4, 7.3], "optB88-vdW": [4.9, 6.3, 7.2], "RPBE": [3.7, 5.3, 6.4], "range": [1.4, 1.1, 0.9], "range_without_RPBE": [0.2, 0.1, 0.1]}}}, "in_rev-vdW-DF2": {"apart": {"Mo(CH3)Cl*": "Mo to 4 Mo; C to 1 Mo; H to 1 Mo; Cl to 1 Mo", "MoCl*": "Mo to 4 Mo; Cl to 1 Mo", "CH3*": "C to 3 Mo"}, "along_the_path": {"before": {"eV_against_the_top_on_the_structures_mesh": -0.39, "parting_Mo1–C2_Å": 2.27, "bonded": "Mo to 4 Mo; C to 2 Mo; Cl to 3 Mo"}, "top": {"eV_against_the_top_on_the_structures_mesh": 0.0, "parting_Mo1–C2_Å": 3.29, "bonded": "Mo to 4 Mo; C to 3 Mo; H to 1 Mo; Cl to 2 Mo"}, "after": {"eV_against_the_top_on_the_structures_mesh": -0.5, "parting_Mo1–C2_Å": 4.5, "bonded": "Mo to 4 Mo; C to 3 Mo; Cl to 3 Mo"}}, "at_the_top": {"bonds_to_the_slab_Å": {"Mo1–Mo(s)": [2.34, 2.4, 2.83, 3.36], "C2–Mo(s)": [2.34, 2.39, 2.51], "H5–Mo(s)": [2.1], "Cl6–Mo(s)": [2.6, 2.64]}, "own_bonds_Å": {"C2–H3": 1.11, "C2–H4": 1.12, "C2–H5": 1.14, "Mo1–Cl6": 2.63}, "bader_charge_e": -1.01, "bader_charges_e": {"Mo1": 0.17, "C2": -0.53, "H3": 0.02, "H4": -0.01, "H5": -0.02, "Cl6": -0.63}, "work_function_eV": {"clean": 4.84, "with_it": 4.32}, "d_band_centre_of_the_bonded_atoms_when_clean_eV": -0.21, "largest_move_of_a_slab_atom_Å": 0.13, "wavenumbers_cm-1": "65i 103 109 135 190 195 220 238 348 402 439 637 1220 1257 1355 2510 2698 2852", "structure_Å": "Mo1 0.00 0.00 1.81; C2 0.67 -3.22 1.84; H3 -0.09 -2.81 2.54; H4 1.67 -2.87 2.25; H5 0.66 -4.33 2.10; Cl6 -0.97 2.41 2.25; Mo(s) -0.54 -2.20 0.11; Mo(s) -1.52 0.32 -0.02; Mo(s) 0.41 2.86 0.10; Mo(s) 1.41 0.35 -0.03; Mo(s) 0.46 -4.79 0.07; Mo(s) 2.20 -2.25 0.11; Mo(s) -2.39 2.96 0.09"}}, "run_times": ["a search for a fragment's poses with the learned potential PET-MAD (70 atoms): 409 s on 16 vCPUs (Intel Xeon).", "a search for a step's saddles with the learned potential PET-MAD (70 atoms): 562 s on 16 vCPUs (AMD EPYC).", "rev-vdW-DF2 search for a saddle and its ends in our DFT code, with the learned potential PET-MAD choosing the steps, 2 runs (70 atoms): 975 to 1,039 s each on 16 vCPUs (AMD EPYC, Intel Xeon).", "rev-vdW-DF2 relaxation of a slab in our DFT code (64 atoms): 29 s on 16 vCPUs (AMD EPYC).", "rev-vdW-DF2 single point on a slab in our DFT code, with a search for lower electronic states, 3 runs (64 to 70 atoms): 19 to 281 s each on 16 vCPUs (AMD EPYC).", "r²SCAN+rVV10 single point on a slab in our DFT code, with a search for lower electronic states, 2 runs (64 to 70 atoms): 123 to 386 s each on 16 vCPUs (AMD EPYC, Intel Xeon).", "optB88-vdW single point on a slab in our DFT code, with a search for lower electronic states, 2 runs (64 to 70 atoms): 37 to 99 s each on 16 vCPUs (AMD EPYC, Intel Xeon).", "RPBE single point on a slab in our DFT code, with a search for lower electronic states, 2 runs (64 to 70 atoms): 32 to 138 s each on 16 vCPUs (AMD EPYC, Intel Xeon).", "searches for saddles and their ends with a learned potential, and not DFT (70 atoms): 15 s on one shared H100.", "rev-vdW-DF2 force constants of an adsorbate by finite differences in our DFT code (70 atoms): 517 s on 16 vCPUs (AMD EPYC)."]}